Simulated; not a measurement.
{"series": "A free film of a compound in the phase polar orthorhombic (Pca2₁) with (100) faces, 6 layers of cations thick, in a 1×2 cell, at its crystal's own lattice, bare, doped with 1 × (2 N for O and 1 O vacancy) in the cell", "what_changes": "the compound", "about": "These values are gathered from the members' own records, and the series may have further members that aren't given here. A pair of members is compared in the methods that have both. The methods disagree on it if two put it in opposite orders, each by more than any stated margin, and it's otherwise too close to tell if one is within that margin. Signs are counted likewise. A percentage is null where the mean size is within the margin. Agreement between methods doesn't show that they're right.", "quantities": [{"quantity": "the segregation energy from the middle to the top layer, in eV for each atom of the first-named dopant", "methods_and_checks": ["Single points, in VASP unless another code is named, on r²SCAN+rVV10 structures that the learned potential PET-MAD searched, at 0 K with static nuclei. One-shot HSE06 is HSE06's energy and levels on r²SCAN+rVV10's orbitals, without self-consistency. Each member is in the lowest form that was found to keep its phase and its dopants' depth, and their sites in those needn't be alike. r²SCAN+rVV10's segregation energies, against 4 estimated from annealed surfaces (Y in ZrO2 and Al2O3, Ca in MgO and Mg in Al2O3): 143% off on average (our mark is 50%), and 3 are too large in size; 4 of 4 have the right sign. This missed our marks. Their trends across dopants, and the solution energies, are unchecked. A search with twice the effort, from another seed, found a lower form, by over 0.05 eV a cell, in 3 of 35 of the dopants' depths that keep their phase. The largest gain was 1.05 eV a cell, or 70% of their mean solution energy."], "members": [{"member": "HfO2", "note": "Its record lists doubts. With the dopants in the middle, the bonds of a face's layer change by 0.32 Å, though the film passes our mark, so the values that count from it include that rearrangement.", "r²SCAN+rVV10": -0.497, "r²SCAN": -0.512, "PBEsol": -0.473, "LDA": -0.46, "one-shot HSE06": -0.561}, {"member": "ZrO2", "note": "Its record lists doubts. With the dopants in the middle, the bonds of a face's layer change by 0.30 Å, though the film passes our mark, so the values that count from it include that rearrangement.", "r²SCAN+rVV10": -0.332, "r²SCAN": -0.322, "PBEsol": -0.306, "LDA": -0.343, "one-shot HSE06": -0.356}, {"member": "Hf0.5Zr0.5O2", "note": "Its record lists doubts. With the dopants in the middle, the bonds of a face's layer change by 0.31 Å, though the film passes our mark, so the values that count from it include that rearrangement.", "r²SCAN+rVV10": -0.375, "r²SCAN": -0.398, "PBEsol": -0.359, "LDA": -0.339, "one-shot HSE06": -0.478}], "agreement": {"margin": 0.03, "all methods": {"on_each_member's_sign": {"agree": 3, "disagree": 0}, "on_each_pair's_order": {"agree": 2, "disagree": 0, "too_close_to_tell": 1}}, "r²SCAN against r²SCAN+rVV10": {"on_each_member's_sign": {"agree": 3, "disagree": 0}, "on_each_pair's_order": {"agree": 3, "disagree": 0}, "mean_difference": -0.00933, "mean_absolute_difference_as_percent_of_the_mean_size": 4.0, "mean_absolute_difference_in_changes_between_members_as_percent_of_their_mean_size": 20.0}, "PBEsol against r²SCAN+rVV10": {"on_each_member's_sign": {"agree": 3, "disagree": 0}, "on_each_pair's_order": {"agree": 3, "disagree": 0}, "mean_difference": 0.022, "mean_absolute_difference_as_percent_of_the_mean_size": 5.5, "mean_absolute_difference_in_changes_between_members_as_percent_of_their_mean_size": 6.1}, "LDA against r²SCAN+rVV10": {"on_each_member's_sign": {"agree": 3, "disagree": 0}, "on_each_pair's_order": {"agree": 2, "disagree": 0, "too_close_to_tell": 1}, "mean_difference": 0.0207, "mean_absolute_difference_as_percent_of_the_mean_size": 7.0, "mean_absolute_difference_in_changes_between_members_as_percent_of_their_mean_size": 29.1}, "one-shot HSE06 against r²SCAN+rVV10": {"on_each_member's_sign": {"agree": 3, "disagree": 0}, "on_each_pair's_order": {"agree": 3, "disagree": 0}, "mean_difference": -0.0637, "mean_absolute_difference_as_percent_of_the_mean_size": 15.9, "mean_absolute_difference_in_changes_between_members_as_percent_of_their_mean_size": 47.9}}}, {"quantity": "the segregation energy from the middle to the second layer, in eV for each atom of the first-named dopant", "methods_and_checks": ["Single points, in VASP unless another code is named, on r²SCAN+rVV10 structures that the learned potential PET-MAD searched, at 0 K with static nuclei. One-shot HSE06 is HSE06's energy and levels on r²SCAN+rVV10's orbitals, without self-consistency. Each member is in the lowest form that was found to keep its phase and its dopants' depth, and their sites in those needn't be alike. r²SCAN+rVV10's segregation energies, against 4 estimated from annealed surfaces (Y in ZrO2 and Al2O3, Ca in MgO and Mg in Al2O3): 143% off on average (our mark is 50%), and 3 are too large in size; 4 of 4 have the right sign. This missed our marks. Their trends across dopants, and the solution energies, are unchecked. A search with twice the effort, from another seed, found a lower form, by over 0.05 eV a cell, in 3 of 35 of the dopants' depths that keep their phase. The largest gain was 1.05 eV a cell, or 70% of their mean solution energy."], "members": [{"member": "HfO2", "note": "Its record lists doubts. With the dopants in the middle, the bonds of a face's layer change by 0.32 Å, though the film passes our mark, so the values that count from it include that rearrangement.", "r²SCAN+rVV10": -0.27, "r²SCAN": -0.262, "PBEsol": -0.27, "LDA": -0.286, "one-shot HSE06": -0.314}, {"member": "ZrO2", "note": "Its record lists doubts. With the dopants in the middle, the bonds of a face's layer change by 0.30 Å, though the film passes our mark, so the values that count from it include that rearrangement.", "r²SCAN+rVV10": -0.214, "r²SCAN": -0.208, "PBEsol": -0.234, "LDA": -0.246, "one-shot HSE06": -0.272}, {"member": "Hf0.5Zr0.5O2", "note": "Its record lists doubts. With the dopants in the middle, the bonds of a face's layer change by 0.31 Å, though the film passes our mark, so the values that count from it include that rearrangement.", "r²SCAN+rVV10": -0.199, "r²SCAN": -0.186, "PBEsol": -0.203, "LDA": -0.218, "one-shot HSE06": -0.241}], "agreement": {"margin": 0.03, "all methods": {"on_each_member's_sign": {"agree": 3, "disagree": 0}, "on_each_pair's_order": {"agree": 2, "disagree": 0, "too_close_to_tell": 1}}, "r²SCAN against r²SCAN+rVV10": {"on_each_member's_sign": {"agree": 3, "disagree": 0}, "on_each_pair's_order": {"agree": 2, "disagree": 0, "too_close_to_tell": 1}, "mean_difference": 0.009, "mean_absolute_difference_as_percent_of_the_mean_size": 4.0, "mean_absolute_difference_in_changes_between_members_as_percent_of_their_mean_size": 9.9}, "PBEsol against r²SCAN+rVV10": {"on_each_member's_sign": {"agree": 3, "disagree": 0}, "on_each_pair's_order": {"agree": 2, "disagree": 0, "too_close_to_tell": 1}, "mean_difference": -0.008, "mean_absolute_difference_as_percent_of_the_mean_size": 3.5, "mean_absolute_difference_in_changes_between_members_as_percent_of_their_mean_size": 28.2}, "LDA against r²SCAN+rVV10": {"on_each_member's_sign": {"agree": 3, "disagree": 0}, "on_each_pair's_order": {"agree": 2, "disagree": 0, "too_close_to_tell": 1}, "mean_difference": -0.0223, "mean_absolute_difference_as_percent_of_the_mean_size": 9.8, "mean_absolute_difference_in_changes_between_members_as_percent_of_their_mean_size": 22.5}, "one-shot HSE06 against r²SCAN+rVV10": {"on_each_member's_sign": {"agree": 3, "disagree": 0}, "on_each_pair's_order": {"agree": 2, "disagree": 0, "too_close_to_tell": 1}, "mean_difference": -0.048, "mean_absolute_difference_as_percent_of_the_mean_size": 21.1, "mean_absolute_difference_in_changes_between_members_as_percent_of_their_mean_size": 22.5}}}, {"quantity": "the segregation energy from the second to the top layer, in eV for each atom of the first-named dopant", "methods_and_checks": ["Single points, in VASP unless another code is named, on r²SCAN+rVV10 structures that the learned potential PET-MAD searched, at 0 K with static nuclei. One-shot HSE06 is HSE06's energy and levels on r²SCAN+rVV10's orbitals, without self-consistency. Each member is in the lowest form that was found to keep its phase and its dopants' depth, and their sites in those needn't be alike. r²SCAN+rVV10's segregation energies, against 4 estimated from annealed surfaces (Y in ZrO2 and Al2O3, Ca in MgO and Mg in Al2O3): 143% off on average (our mark is 50%), and 3 are too large in size; 4 of 4 have the right sign. This missed our marks. Their trends across dopants, and the solution energies, are unchecked. A search with twice the effort, from another seed, found a lower form, by over 0.05 eV a cell, in 3 of 35 of the dopants' depths that keep their phase. The largest gain was 1.05 eV a cell, or 70% of their mean solution energy."], "members": [{"member": "HfO2", "note": "Its record lists doubts. With the dopants in the middle, the bonds of a face's layer change by 0.32 Å, though the film passes our mark, so the values that count from it include that rearrangement.", "r²SCAN+rVV10": -0.227, "r²SCAN": -0.25, "PBEsol": -0.202, "LDA": -0.174, "one-shot HSE06": -0.247}, {"member": "ZrO2", "note": "Its record lists doubts. With the dopants in the middle, the bonds of a face's layer change by 0.30 Å, though the film passes our mark, so the values that count from it include that rearrangement.", "r²SCAN+rVV10": -0.119, "r²SCAN": -0.114, "PBEsol": -0.072, "LDA": -0.097, "one-shot HSE06": -0.084}, {"member": "Hf0.5Zr0.5O2", "note": "Its record lists doubts. With the dopants in the middle, the bonds of a face's layer change by 0.31 Å, though the film passes our mark, so the values that count from it include that rearrangement.", "r²SCAN+rVV10": -0.176, "r²SCAN": -0.212, "PBEsol": -0.156, "LDA": -0.121, "one-shot HSE06": -0.237}], "agreement": {"margin": 0.03, "all methods": {"on_each_member's_sign": {"agree": 3, "disagree": 0}, "on_each_pair's_order": {"agree": 1, "disagree": 0, "too_close_to_tell": 2}}, "r²SCAN against r²SCAN+rVV10": {"on_each_member's_sign": {"agree": 3, "disagree": 0}, "on_each_pair's_order": {"agree": 3, "disagree": 0}, "mean_difference": -0.018, "mean_absolute_difference_as_percent_of_the_mean_size": 12.3, "mean_absolute_difference_in_changes_between_members_as_percent_of_their_mean_size": 38.0}, "PBEsol against r²SCAN+rVV10": {"on_each_member's_sign": {"agree": 3, "disagree": 0}, "on_each_pair's_order": {"agree": 3, "disagree": 0}, "mean_difference": 0.0307, "mean_absolute_difference_as_percent_of_the_mean_size": 17.6, "mean_absolute_difference_in_changes_between_members_as_percent_of_their_mean_size": 25.0}, "LDA against r²SCAN+rVV10": {"on_each_member's_sign": {"agree": 3, "disagree": 0}, "on_each_pair's_order": {"agree": 2, "disagree": 0, "too_close_to_tell": 1}, "mean_difference": 0.0433, "mean_absolute_difference_as_percent_of_the_mean_size": 24.9, "mean_absolute_difference_in_changes_between_members_as_percent_of_their_mean_size": 30.6}, "one-shot HSE06 against r²SCAN+rVV10": {"on_each_member's_sign": {"agree": 3, "disagree": 0}, "on_each_pair's_order": {"agree": 2, "disagree": 0, "too_close_to_tell": 1}, "mean_difference": -0.0153, "mean_absolute_difference_as_percent_of_the_mean_size": 22.2, "mean_absolute_difference_in_changes_between_members_as_percent_of_their_mean_size": 88.9}}}, {"quantity": "the solution energy in the middle, against free NH3 and H2O at 0 K, in eV for each atom of the first-named dopant", "methods_and_checks": ["Single points, in VASP unless another code is named, on r²SCAN+rVV10 structures that the learned potential PET-MAD searched, at 0 K with static nuclei. One-shot HSE06 is HSE06's energy and levels on r²SCAN+rVV10's orbitals, without self-consistency. Each member is in the lowest form that was found to keep its phase and its dopants' depth, and their sites in those needn't be alike. r²SCAN+rVV10's segregation energies, against 4 estimated from annealed surfaces (Y in ZrO2 and Al2O3, Ca in MgO and Mg in Al2O3): 143% off on average (our mark is 50%), and 3 are too large in size; 4 of 4 have the right sign. This missed our marks. Their trends across dopants, and the solution energies, are unchecked. A search with twice the effort, from another seed, found a lower form, by over 0.05 eV a cell, in 3 of 35 of the dopants' depths that keep their phase. The largest gain was 1.05 eV a cell, or 70% of their mean solution energy."], "members": [{"member": "HfO2", "note": "Its record lists doubts. With the dopants in the middle, the bonds of a face's layer change by 0.32 Å, though the film passes our mark, so the values that count from it include that rearrangement.", "r²SCAN+rVV10": 3.488, "r²SCAN": 3.422, "PBEsol": 3.055, "LDA": 3.244, "one-shot HSE06": 3.148}, {"member": "ZrO2", "note": "Its record lists doubts. With the dopants in the middle, the bonds of a face's layer change by 0.30 Å, though the film passes our mark, so the values that count from it include that rearrangement.", "r²SCAN+rVV10": 3.333, "r²SCAN": 3.277, "PBEsol": 2.904, "LDA": 3.098, "one-shot HSE06": 3.03}, {"member": "Hf0.5Zr0.5O2", "note": "Its record lists doubts. With the dopants in the middle, the bonds of a face's layer change by 0.31 Å, though the film passes our mark, so the values that count from it include that rearrangement.", "r²SCAN+rVV10": 3.351, "r²SCAN": 3.282, "PBEsol": 2.924, "LDA": 3.127, "one-shot HSE06": 3.021}], "agreement": {"margin": 0.03, "all methods": {"on_each_member's_sign": {"agree": 3, "disagree": 0}, "on_each_pair's_order": {"agree": 2, "disagree": 0, "too_close_to_tell": 1}}, "r²SCAN against r²SCAN+rVV10": {"on_each_member's_sign": {"agree": 3, "disagree": 0}, "on_each_pair's_order": {"agree": 2, "disagree": 0, "too_close_to_tell": 1}, "mean_difference": -0.0637, "mean_absolute_difference_as_percent_of_the_mean_size": 1.9, "mean_absolute_difference_in_changes_between_members_as_percent_of_their_mean_size": 8.4}, "PBEsol against r²SCAN+rVV10": {"on_each_member's_sign": {"agree": 3, "disagree": 0}, "on_each_pair's_order": {"agree": 2, "disagree": 0, "too_close_to_tell": 1}, "mean_difference": -0.43, "mean_absolute_difference_as_percent_of_the_mean_size": 12.7, "mean_absolute_difference_in_changes_between_members_as_percent_of_their_mean_size": 3.9}, "LDA against r²SCAN+rVV10": {"on_each_member's_sign": {"agree": 3, "disagree": 0}, "on_each_pair's_order": {"agree": 2, "disagree": 0, "too_close_to_tell": 1}, "mean_difference": -0.234, "mean_absolute_difference_as_percent_of_the_mean_size": 6.9, "mean_absolute_difference_in_changes_between_members_as_percent_of_their_mean_size": 12.9}, "one-shot HSE06 against r²SCAN+rVV10": {"on_each_member's_sign": {"agree": 3, "disagree": 0}, "on_each_pair's_order": {"agree": 2, "disagree": 0, "too_close_to_tell": 1}, "mean_difference": -0.324, "mean_absolute_difference_as_percent_of_the_mean_size": 9.6, "mean_absolute_difference_in_changes_between_members_as_percent_of_their_mean_size": 23.9}}}, {"quantity": "the solution energy in the top layer, against free NH3 and H2O at 0 K, in eV for each atom of the first-named dopant", "methods_and_checks": ["Single points, in VASP unless another code is named, on r²SCAN+rVV10 structures that the learned potential PET-MAD searched, at 0 K with static nuclei. One-shot HSE06 is HSE06's energy and levels on r²SCAN+rVV10's orbitals, without self-consistency. Each member is in the lowest form that was found to keep its phase and its dopants' depth, and their sites in those needn't be alike. r²SCAN+rVV10's segregation energies, against 4 estimated from annealed surfaces (Y in ZrO2 and Al2O3, Ca in MgO and Mg in Al2O3): 143% off on average (our mark is 50%), and 3 are too large in size; 4 of 4 have the right sign. This missed our marks. Their trends across dopants, and the solution energies, are unchecked. A search with twice the effort, from another seed, found a lower form, by over 0.05 eV a cell, in 3 of 35 of the dopants' depths that keep their phase. The largest gain was 1.05 eV a cell, or 70% of their mean solution energy."], "members": [{"member": "HfO2", "note": "Its record lists doubts. With the dopants in the middle, the bonds of a face's layer change by 0.32 Å, though the film passes our mark, so the values that count from it include that rearrangement.", "r²SCAN+rVV10": 2.992, "r²SCAN": 2.91, "PBEsol": 2.582, "LDA": 2.784, "one-shot HSE06": 2.586}, {"member": "ZrO2", "note": "Its record lists doubts. With the dopants in the middle, the bonds of a face's layer change by 0.30 Å, though the film passes our mark, so the values that count from it include that rearrangement.", "r²SCAN+rVV10": 3.001, "r²SCAN": 2.955, "PBEsol": 2.598, "LDA": 2.755, "one-shot HSE06": 2.673}, {"member": "Hf0.5Zr0.5O2", "note": "Its record lists doubts. With the dopants in the middle, the bonds of a face's layer change by 0.31 Å, though the film passes our mark, so the values that count from it include that rearrangement.", "r²SCAN+rVV10": 2.976, "r²SCAN": 2.883, "PBEsol": 2.565, "LDA": 2.788, "one-shot HSE06": 2.543}], "agreement": {"margin": 0.03, "all methods": {"on_each_member's_sign": {"agree": 3, "disagree": 0}, "on_each_pair's_order": {"agree": 0, "disagree": 1, "too_close_to_tell": 2}}, "r²SCAN against r²SCAN+rVV10": {"on_each_member's_sign": {"agree": 3, "disagree": 0}, "on_each_pair's_order": {"agree": 0, "disagree": 0, "too_close_to_tell": 3}, "mean_difference": -0.0737, "mean_absolute_difference_as_percent_of_the_mean_size": 2.5, "mean_absolute_difference_in_changes_between_members_as_percent_of_their_mean_size": null}, "PBEsol against r²SCAN+rVV10": {"on_each_member's_sign": {"agree": 3, "disagree": 0}, "on_each_pair's_order": {"agree": 0, "disagree": 0, "too_close_to_tell": 3}, "mean_difference": -0.408, "mean_absolute_difference_as_percent_of_the_mean_size": 13.6, "mean_absolute_difference_in_changes_between_members_as_percent_of_their_mean_size": null}, "LDA against r²SCAN+rVV10": {"on_each_member's_sign": {"agree": 3, "disagree": 0}, "on_each_pair's_order": {"agree": 0, "disagree": 0, "too_close_to_tell": 3}, "mean_difference": -0.214, "mean_absolute_difference_as_percent_of_the_mean_size": 7.2, "mean_absolute_difference_in_changes_between_members_as_percent_of_their_mean_size": null}, "one-shot HSE06 against r²SCAN+rVV10": {"on_each_member's_sign": {"agree": 3, "disagree": 0}, "on_each_pair's_order": {"agree": 0, "disagree": 0, "too_close_to_tell": 3}, "mean_difference": -0.389, "mean_absolute_difference_as_percent_of_the_mean_size": 13.0, "mean_absolute_difference_in_changes_between_members_as_percent_of_their_mean_size": null}}}, {"quantity": "the change in the top's vacuum level over the bottom's, with the dopants in the top layer, in eV", "methods_and_checks": ["Single points, in VASP unless another code is named, on r²SCAN+rVV10 structures that the learned potential PET-MAD searched, at 0 K with static nuclei. One-shot HSE06 is HSE06's energy and levels on r²SCAN+rVV10's orbitals, without self-consistency. Each member is in the lowest form that was found to keep its phase and its dopants' depth, and their sites in those needn't be alike. It hasn't been checked against measurements. A search with twice the effort, from another seed, found a lower form, by over 0.05 eV a cell, in 3 of 35 of the dopants' depths that keep their phase. The largest gain was 1.05 eV a cell, or 70% of their mean solution energy. A doped film often has several nearly tied forms, and which is lowest can change the vacuum's step by 1 eV, or as much as its whole size."], "members": [{"member": "HfO2", "note": "Its record lists doubts. With the dopants in the middle, the bonds of a face's layer change by 0.32 Å, though the film passes our mark, so the values that count from it include that rearrangement.", "r²SCAN+rVV10": -0.26, "r²SCAN": -0.26, "PBEsol": -0.27, "LDA": -0.25}, {"member": "ZrO2", "note": "Its record lists doubts. With the dopants in the middle, the bonds of a face's layer change by 0.30 Å, though the film passes our mark, so the values that count from it include that rearrangement.", "r²SCAN+rVV10": -0.58, "r²SCAN": -0.59, "PBEsol": -0.55, "LDA": -0.54}, {"member": "Hf0.5Zr0.5O2", "note": "Its record lists doubts. With the dopants in the middle, the bonds of a face's layer change by 0.31 Å, though the film passes our mark, so the values that count from it include that rearrangement.", "r²SCAN+rVV10": 0.13, "r²SCAN": 0.13, "PBEsol": 0.1, "LDA": 0.1}], "agreement": {"margin": 0.05, "all methods": {"on_each_member's_sign": {"agree": 3, "disagree": 0}, "on_each_pair's_order": {"agree": 3, "disagree": 0}}, "r²SCAN against r²SCAN+rVV10": {"on_each_member's_sign": {"agree": 3, "disagree": 0}, "on_each_pair's_order": {"agree": 3, "disagree": 0}, "mean_difference": -0.00333, "mean_absolute_difference_as_percent_of_the_mean_size": 1.0, "mean_absolute_difference_in_changes_between_members_as_percent_of_their_mean_size": 1.4}, "PBEsol against r²SCAN+rVV10": {"on_each_member's_sign": {"agree": 3, "disagree": 0}, "on_each_pair's_order": {"agree": 3, "disagree": 0}, "mean_difference": -0.00333, "mean_absolute_difference_as_percent_of_the_mean_size": 7.2, "mean_absolute_difference_in_changes_between_members_as_percent_of_their_mean_size": 8.5}, "LDA against r²SCAN+rVV10": {"on_each_member's_sign": {"agree": 3, "disagree": 0}, "on_each_pair's_order": {"agree": 3, "disagree": 0}, "mean_difference": 0.00667, "mean_absolute_difference_as_percent_of_the_mean_size": 8.2, "mean_absolute_difference_in_changes_between_members_as_percent_of_their_mean_size": 9.9}}}]}